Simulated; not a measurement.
{"formula": "RhInSn", "space_group": "I4/mmm", "property": "relaxed structure and formation energy", "method": {"name": "r²SCAN", "program": "dft", "known_error": "On alloys and other crystals with few anions or none in our tests, it missed measured formation enthalpies by 0.05 eV per atom and volumes by 1.5% on average. Its competing phases and elements may have used any of our builds. Put on one zero, their energies agreed within 0.13 meV per atom in nine of ten, but about one magnetic run in fifty ended in another state."}, "notes": ["A learned potential took the relaxation's first steps, and DFT finished it. No distortion of lower symmetry was looked for, except any that an order of spins or orbitals brings, so the crystal may be unstable against one.", "The values with spin–orbit coupling rest on a further run, with no atom moved. All the others leave it out.", "The hull is built from a list of measured and predicted phases of these elements, in the same method. Most of those were relaxed by a learned potential and then loosely by DFT, which in a few left the potential's cell as it was.", "In our tests the cohesive energies of 22 transition metals missed by 0.4 eV per atom on average, and a compound carries its elements' errors in proportion.", "The states at the Fermi level are averaged over about 0.1 eV.", "The formation energy is relative to fcc Rh, tetragonal In and grey Sn.", "r²SCAN puts grey tin, the reference for Sn, about 0.1 eV per atom too far below white tin, the metal (against the real difference in Mehl et al., arXiv:2010.07168). So a metal's formation energy can be about 0.1 eV too high for each Sn atom, as our fit to measured intermetallics also finds, with a wide scatter. That changes its energy above the hull only where elemental Sn is a competing phase."], "structure": {"cell": {"a": 4.459, "c": 12.743}, "sites": [["Rh", "4e", 0, 0, 0.1238], ["In", "4c", 0, 0.5, 0], ["Sn", "4d", 0, 0.5, 0.25]], "relaxed_in": "r²SCAN", "before_relaxation": {"source": "a calculated one, made by putting other elements into a structure from the Materials Project or the Crystallography Open Database and relaxing it with the learned potential PET-OMat", "space_group": "I4/mmm", "cell": {"a": 4.54, "c": 12.78}, "sites": [["Rh", "4e", 0, 0, 0.122], ["In", "4c", 0, 0.5, 0], ["Sn", "4d", 0, 0.5, 0.25]]}}, "values": {"formation_energy_eV_per_atom": -0.416, "energy_above_hull_meV_per_atom": 48, "cohesive_energy_eV_per_atom": 4.12, "band_gap_eV": 0.0, "states_at_fermi_level_per_eV_per_atom": 0.53, "unenhanced_sommerfeld_coefficient_mJ_per_K2_per_mol_of_atoms": 1.24, "density_g_per_cm3": 8.82, "volume_Å3_per_atom": 21.12, "magnetic_order": "none", "formation_energy_with_spin_orbit_eV_per_atom": -0.414, "band_gap_with_spin_orbit_eV": 0.0, "states_at_fermi_level_with_spin_orbit_per_eV_per_atom": 0.53, "dimensions_of_bonding": 3, "is_polar": false, "nearest_neighbours_Å": {"Rh–In": 2.73, "Rh–Sn": 2.75}, "neighbours": {"Rh": "4 In at 2.73 Å and 4 Sn at 2.75 Å", "In": "4 Rh at 2.73 Å, 4 In at 3.15 Å and 2 Sn at 3.19 Å", "Sn": "4 Rh at 2.75 Å, 4 Sn at 3.15 Å and 2 In at 3.19 Å"}, "shortest_distances_of_other_pairs_Å": {"Rh–Rh": 3.15}, "lowest_mixture_of_other_formulas": [{"formula": "Rh3In3Sn4", "space_group": "Im-3m", "share_of_atoms": 0.794, "formation_energy_eV_per_atom": -0.452, "structure_is_from": "our own calculations"}, {"formula": "Rh5In6", "space_group": "P-3m1", "share_of_atoms": 0.175, "formation_energy_eV_per_atom": -0.512, "structure_is_from": "our own calculations"}, {"formula": "RhSn", "space_group": "Pnma", "share_of_atoms": 0.032, "formation_energy_eV_per_atom": -0.488, "structure_is_by_analogy": true}], "energy_above_that_mixture_meV_per_atom": 48}, "notes_on_the_results": {"notes": ["The RhSn in the mixture lies 27 meV per atom below a measured form, which is in space group P2_13 (COD 1538742).", "Another structure of this formula, one from OQMD in space group F-43m, lies 2 meV per atom above the crystal, which counts as a tie, and has nearly the same volume.", "No lower state came from starting with parallel or opposed spins."]}, "run_times": {"relaxation_and_ground_state": ["r²SCAN single point, 11 runs: from 5 s (6 atoms, 256 k-points, light settings) to 27 s (12 atoms, 128 k-points, spin-polarised, light settings) on 4 vCPUs (AMD EPYC), summing to 2.4 min.", "r²SCAN single point, 2 runs (12 atoms, 144 k-points, spin-polarised, light settings): 8 to 10 s each on 16 vCPUs (AMD EPYC).", "r²SCAN relaxation (6 atoms, 288 k-points, 5 steps): 13 s on 4 vCPUs (AMD EPYC).", "r²SCAN relaxation (6 atoms, 800 k-points, 5 steps): 12 s on 16 vCPUs (AMD EPYC).", "r²SCAN single point with band energies (6 atoms, 400 k-points, bands at 172 k-points): 19 s on 4 vCPUs (AMD EPYC).", "r²SCAN single point with density of states (6 atoms, 147 k-points, 1,176-point k-mesh for the density of states): 11 s on 4 vCPUs (AMD EPYC).", "r²SCAN+SOC single point with density of states (6 atoms, 147 k-points, 1,176-point k-mesh for the density of states): 15 s on 16 vCPUs (AMD EPYC).", "Together these used 24 vCPU-minutes."]}}